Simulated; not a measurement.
{"formula": "Sr2GeSe2S2", "space_group": "Ama2", "property": "electric field gradients and quadrupole couplings", "method": {"name": "r²SCAN+rVV10", "program": "dft", "known_error": "In our tests on 74 crystals, 83 quadrupole couplings of various elements lay typically 10% from the measured ones, and within 25% four times in five, though small ones can be far off."}, "notes": ["The gradients are for atoms at rest. Vzz is the tensor's principal value of largest size. A coupling is the size of eQVzz/h, for the isotope's tabulated quadrupole moment Q (Stone, IAEA, INDC(NDS)-0833, 2021). A site's number counts its element's sites in the structure's order.", "The remaining notes are on the crystal's structure and ground state.", "The gap in r²SCAN+rVV10 is typically 20 to 30% too narrow, by our tests."], "structure": {"cell": {"a": 10.034, "b": 10.278, "c": 7.245}, "sites": [["Sr", "4a", 0, 0, 0], ["Sr", "4b", 0.25, 0.1815, 0.4553], ["Ge", "4b", 0.25, 0.2818, 0.9604], ["Se", "8c", 0.0583, 0.2917, 0.1479], ["S", "4b", 0.25, 0.0867, 0.8275], ["S", "4b", 0.25, 0.4295, 0.7341]], "relaxed_in": "r²SCAN+rVV10", "starting_structure": "a calculated one, made by putting other elements into a structure from the Materials Project or the Crystallography Open Database and relaxing it with the learned potential PET-OMat"}, "values": {"sites": {"Sr1": {"Vzz_1e21_V_per_m2": -5.98, "asymmetry": 0.04, "isotope": "87Sr", "quadrupole_coupling_size_MHz": 44.1, "highest_NQR_line_MHz": 7.34}, "Sr2": {"Vzz_1e21_V_per_m2": -6.68, "asymmetry": 0.14, "isotope": "87Sr", "quadrupole_coupling_size_MHz": 49.3, "highest_NQR_line_MHz": 8.2}, "Ge": {"Vzz_1e21_V_per_m2": -0.33, "asymmetry": 0.08, "isotope": "73Ge", "quadrupole_coupling_size_MHz": 1.58, "highest_NQR_line_MHz": 0.264}, "Se": {"Vzz_1e21_V_per_m2": 33.1, "asymmetry": 0.1}, "S1": {"Vzz_1e21_V_per_m2": 14.7, "asymmetry": 0.02, "Vzz_axis": "towards a neighbouring Ge", "isotope": "33S", "quadrupole_coupling_size_MHz": 24.6, "highest_NQR_line_MHz": 12.3}, "S2": {"Vzz_1e21_V_per_m2": 13.5, "asymmetry": 0.19, "Vzz_axis": "towards a neighbouring Ge", "isotope": "33S", "quadrupole_coupling_size_MHz": 22.6, "highest_NQR_line_MHz": 11.4}}}, "ground_state": {"method": "r²SCAN+rVV10", "program": "dft", "energy_above_hull_meV_per_atom": 0, "magnetic_order": "none"}, "notes_on_the_results": {"notes": ["By Löwdin's projections, S1's p orbital along the axis of Vzz holds 1.31 electrons, and the two across it 1.69 each on average; S2's p orbital along the axis of Vzz holds 1.31 electrons, and the two across it 1.70 each on average. These counts move charge from anions to cations, so they compare only between sites with like neighbours, and to about 0.03 electron. In our tests such counts followed large changes of a gradient, but not always those of about 10%."]}, "run_times": {"this_property": ["r²SCAN+rVV10 single point with electric field gradients (14 atoms, 108 k-points): 44 s on 4 vCPUs (AMD EPYC).", "r²SCAN+rVV10 single point (14 atoms, 108 k-points): 83 s on 4 vCPUs (AMD EPYC).", "Together these used 8.5 vCPU-minutes."]}}